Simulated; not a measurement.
{"formula": "NiScPa2S5", "space_group": "Cmc2_1", "property": "Bader charges", "method": {"name": "r²SCAN, with Bader's analysis of the density", "program": "our DFT code", "known_error": "In our tests on over 100 crystals, our DFT code's and VASP's mean charges of an element differed by 0.01 e in the median, and by about 0.3 e at most, in perchlorates, where our DFT code's match a calculation with all the electrons."}, "notes": ["Sites are numbered by element in the order of the structure's list, and are given only where an element's atoms differ by 0.05 e or more.", "A Bader charge is not an oxidation state: in a salt it's usually smaller, and in an alloy it also counts how the atoms share the space.", "Our own script averages the atoms' charges, and gives any maximum of the density on a bond between two like atoms of a non-metal or metalloid to those atoms.", "Electrons between the atoms, as in an electride, count as an atom's unless the density has a maximum there.", "The values leave out spin–orbit coupling.", "The remaining notes are on the crystal's structure and ground state.", "Few compounds of Pa have been made, so a missing competing phase is likelier than usual.", "A partly filled 5f shell has several states in r²SCAN, and a calculation can end in one that is up to 0.1 eV per atom above the lowest, with another gap and another ranking of the magnetic orders. In our tests, r²SCAN's volumes for metals with moments on uranium, plutonium or americium ran from 6% too small to 15% too large.", "The ground state's moments on protactinium are the spins alone, without the orbital moments that spin–orbit coupling brings. The real moments on protactinium, and their order, may be quite different, and in many such metals they vanish.", "DFT can miss strong correlation in the 5f bands of protactinium, so the real states at the Fermi level may be quite different.", "r²SCAN can give a metal moments that are too large, or that the real one lacks, and can choose the wrong order."], "caution": "The crystal's structure or ground state is in some doubt; see the notes after the results.", "values": {"mean_charges_e": {"Ni": 0.22, "Sc": 1.75, "Pa": 2.02, "S": -1.2}, "charges_of_unlike_sites_e": {"S1": -1.16, "S2": -1.26, "S3": -1.26, "S4": -1.27, "S5": -1.05}, "mean_basin_volumes_Å3": {"Ni": 11.8, "Sc": 10.2, "Pa": 19.3, "S": 21.5}}, "structure": {"cell": {"a": 3.665, "b": 15.814, "c": 11.587}, "sites": [["Ni", "4a", 0, 0.0547, 0], ["Sc", "4a", 0, 0.325, 0.3942], ["Pa", "4a", 0, 0.3803, 0.7174], ["Pa", "4a", 0, 0.3883, 0.0688], ["S", "4a", 0, 0.0051, 0.667], ["S", "4a", 0, 0.1602, 0.3954], ["S", "4a", 0, 0.1895, 0.0517], ["S", "4a", 0, 0.1953, 0.7343], ["S", "4a", 0, 0.4856, 0.4026]], "relaxed_in": "r²SCAN", "starting_structure": "a calculated one from the Alexandria database"}, "ground_state": {"method": "r²SCAN", "program": "our DFT code", "energy_above_hull_meV_per_atom": 24, "magnetic_order": "ferrimagnetic", "kind_of_order_is_decided_in_this_method": false}, "notes_on_the_results": {"notes": ["The remaining notes are on the crystal's structure and ground state.", "The magnetic order is undecided, since the lowest states are too close to rank with confidence.", "Spin–orbit coupling takes the ground state's density of states at the Fermi level from 0.48 to 0.61 per eV per atom."]}, "run_times": {"this_property": ["Our DFT code, r²SCAN single point with Bader charges (18 atoms, 375 k-points, spin-polarised): 3.5 min on 16 vCPUs (Intel Xeon)."]}}